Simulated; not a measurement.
{"formula": "NH6AsO4", "space_group": "I-42d", "property": "quasiparticle band gap", "method": {"name": "G₀W₀ from r²SCAN, without phonons or spin–orbit coupling, but for the values that name the coupling", "program": "dft", "known_error": "In our tests on 11 crystals to which it gave over 7 eV, G₀W₀ from r²SCAN missed the measured band gap by 0.45 eV on average and by up to 0.9, and was too wide in all five oxides and too narrow in three of four fluorides."}, "notes": ["For the gap with spin–orbit coupling, each band edge is moved as the coupling moves it in r²SCAN.", "Excitons absorb light below this gap: by some tens of meV in a covalent semiconductor, by up to several tenths of an eV in an oxide, and by 1 to 4 eV where molecular ions or separate groups, such as NO₂⁻ or VO₄³⁻, hold them.", "The DFT code gives the quasiparticle levels, and our own scripts extrapolate them in plane waves and k-points and interpolate them onto a denser mesh of k-points.", "Coordinates of k are in the reciprocal axes of the conventional cell."], "caution": "The crystal's structure or ground state is in some doubt; see the notes after the results.", "structure": {"cell": {"a": 7.583, "c": 7.798}, "sites": [["N", "4a", 0, 0, 0], ["H", "8d", 0.3451, 0.25, 0.125], ["H", "16e", 0.0194, 0.6104, 0.3245], ["As", "4b", 0, 0, 0.5], ["O", "16e", 0.0916, 0.6604, 0.8718]], "relaxed_in": "r²SCAN", "starting_structure": "a calculated one from the Materials Project"}, "values": {"band_gap_eV": 7.9, "gap_type": "indirect", "valence_top_at": "near k = (0.37, 0.38, 0.01)", "conduction_bottom_at": "Γ", "least_direct_gap_eV": 8.03, "least_direct_gap_at": "Γ", "numerical_error_eV": 0.08, "quasiparticle_weight_at_valence_top": 0.8, "quasiparticle_weight_at_conduction_bottom": 0.86, "gap_between_the_same_states_in_r²SCAN_eV": 5.08, "gap_between_the_same_states_with_bare_exchange_eV": 14.8, "band_gap_with_spin_orbit_eV": 7.9, "least_direct_gap_with_spin_orbit_eV": 8.02}, "ground_state": {"method": "r²SCAN", "program": "dft", "energy_above_hull_meV_per_atom": 34, "band_gap_eV": 5.08, "magnetic_order": "none"}, "notes_on_the_results": {"notes": ["On 32 k-points, with the screening and the empty bands cut off at 100 eV, G₀W₀'s gap is an unconverged 7.45 eV. Extrapolating the mesh, from 16 and 32 points, changes that by −0.01 eV. Extrapolating the basis, by runs with harder PAW files and cutoffs of up to 260 eV on a coarser mesh, and by a remainder that is fitted to higher cutoffs in small cells, changes it by +0.46 eV. An edge lies between the mesh's points, where the correction is interpolated. The numerical error is about ±0.08 eV, mostly from the basis.", "Leaving out phonons usually makes so wide a gap wider than the real one, but G₀W₀ itself can fall short here, and the two errors then partly cancel: against measured gaps with the phonons' narrowing removed, G₀W₀ from r²SCAN was 0.3 eV too narrow in MgO and 0.9 in LiF.", "Spin–orbit coupling changes r²SCAN's gap by under 0.02 eV.", "The remaining notes are on the crystal's structure and ground state.", "Learned potentials relaxed some other structures of this formula and put them higher, and DFT didn't calculate them, so one may still be lower."]}, "run_times": {"this_property": ["G₀W₀@r²SCAN quasiparticle energies with their ground state, 6 runs (24 atoms): from 11 s (2 k-points, 559 bands, 100 eV screening cutoff) to 2.1 min (2 k-points, 2,184 bands, 260 eV screening cutoff) on 4 vCPUs (Intel Xeon), summing to 5.7 min.", "r²SCAN+SOC single point with band energies (24 atoms, 45 k-points, with a search for the band edges over many further k-points): 8 s on 16 vCPUs (AMD EPYC).", "r²SCAN single point with band energies (24 atoms, 45 k-points, bands at 1 k-point): 15 s on 4 vCPUs (Intel Xeon).", "Together these used 26 vCPU-minutes."]}}